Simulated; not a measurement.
{"formula": "CaMnF6", "space_group": "R-3", "property": "refractive index and optical absorption", "method": {"name": "r²SCAN+U by independent particles, moved to HSE06's gap, without excitons, local fields, phonons or spin–orbit coupling", "program": "dft", "known_error": "We have no test on magnets, and in our tests on 54 other crystals with direct gaps over 1.2 eV, it missed the refractive index measured below the gap by 3% on average."}, "notes": ["In a magnet one shift for all transitions is crude, and those within an ion's own shell, which colour many such crystals, are missing.", "The onsets share the error of HSE06's gap. In our tests on 44 magnetic insulators of 3d metals, HSE06 missed the measured gap, mostly an edge of absorption, by 0.7 eV on average, and was usually too wide.", "Coordinates of k are in the reciprocal axes of the conventional cell.", "The remaining notes are on the crystal's structure and ground state.", "In our tests on five chlorides and bromides, the gap in r²SCAN with a U was up to 1.5 eV too narrow. We have tested no fluoride, whose gap may be several eV too narrow.", "r²SCAN+U can choose the wrong magnetic order, or give one to a crystal that really has none."], "caution": "The crystal's structure or ground state is in some doubt; see the notes after the results.", "structure": {"cell": {"a": 5.196, "c": 14.225}, "sites": [["Ca", "3a", 0, 0, 0], ["Mn", "3b", 0, 0, 0.5], ["F", "18f", 0.01, 0.2883, 0.5738]], "relaxed_in": "r²SCAN+U (U = 1.7 eV on Mn)", "starting_structure": "a calculated one from the Materials Project"}, "values": {"refractive_index_at_long_wavelengths": 1.55, "electronic_permittivity": 2.41, "refractive_index_at_589_nm": 1.57, "refractive_index_at_589_nm_by_polarisation": {"across c": 1.57, "along c": 1.58}, "birefringence_at_long_wavelengths": 0.008, "birefringence_at_589_nm": 0.009, "abbe_number": 40, "onset_of_direct_absorption_at_1_per_μm_eV": 5.65, "onset_above_band_gap_eV": 0.1, "onset_of_direct_absorption_at_10_per_μm_eV": 6.45, "direct_absorption_at_589_nm_per_μm": 0, "efficiency_of_an_ideal_solar_cell_0.5_μm_thick_by_direct_absorption_percent": 0.0}, "ground_state": {"method": "r²SCAN+U", "program": "dft", "energy_above_hull_meV_per_atom": 0, "magnetic_order": "ferromagnetic", "kind_of_order_is_decided_in_this_method": false}, "notes_on_the_results": {"notes": ["Every transition is moved up by 1.65 eV, which makes the least direct gap 5.55 eV, as in HSE06. That is also its band gap.", "The transition across r²SCAN+U's least direct gap, at the zone-boundary point k = (0, 0.5, 1), is forbidden or nearly so: its Kane energy 2|p|²/m is under 0.01 eV. The first transition at that point whose mean Kane energy is 1 eV or more lies 2.52 eV higher.", "The polarisations' onsets lie close together: their spread, from where one reaches 1 per μm to where all do, is 0.05 eV.", "Up to 13 eV, the mean ε₂, smoothed, has 6 peaks, of which the lowest in energy and the most prominent are 0.31 at 5.9 eV, 4.0 at 7.1 eV, 6.2 at 8.2 eV and 3.3 at 9.8 eV.", "The remaining notes are on the crystal's structure and ground state.", "The magnetic order is undecided, since the lowest states are too close to rank with confidence.", "The gap depends on the order: in r²SCAN+U and on the same k-points, another state, with opposed spins and no net moment, has a gap that is 0.06 eV wider."]}, "run_times": {"this_property": ["HSE06 single point with band energies (8 atoms, 4×4×4 k-mesh, bands at 1 k-point, spin-polarised): 13 s on 16 vCPUs (AMD EPYC).", "r²SCAN+U single point with independent-particle optics, 2 runs (8 atoms, 432 k-points, spin-polarised): 42 s (1 k-point for the optics, 25 empty bands) and 5.4 min (35 empty bands) on 4 vCPUs (AMD EPYC).", "Together these used 28 vCPU-minutes."]}}